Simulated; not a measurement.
{"formula": "Sc6GaBi2", "space_group": "P-62m", "property": "electric field gradients and quadrupole couplings", "method": {"name": "r²SCAN", "program": "dft", "known_error": "In our tests on 74 crystals, none a known magnet or with a U, 83 quadrupole couplings lay typically 10% from the measured ones, but small ones can be far off, and in four salts with nearly degenerate d orbitals Fe's Mössbauer splittings were mostly 1.6 to 3 times too large."}, "notes": ["The gradients are for atoms at rest. Vzz is the tensor's principal value of largest size. A coupling is the size of eQVzz/h, for the isotope's tabulated quadrupole moment Q (Stone, IAEA, INDC(NDS)-0833, 2021, and for Bi arXiv:2503.19488). A site's number counts its element's sites in the structure's order. The gradients are calculated with harder PAW data than usual, which can change the gradients at elements other than Bi by about a tenth.", "Spin–orbit coupling is left out, which can move the gradients at and beside Bi. In our tests it moved some heavy elements' by next to nothing, and Bi's in Bi₂Se₃ by over half.", "The gradients are those of the magnetic state, whose order, uneven filling of the orbitals or slight distortion can give a site a gradient or an asymmetry that the structure's symmetry forbids. Where it makes a site's atoms differ, the largest is given. An NQR line leaves out the hyperfine field of that order, which would split it.", "The remaining notes are on the crystal's structure and ground state.", "r²SCAN can give a metal moments that are too large, or that the real one lacks, and can choose the wrong order."], "caution": "Some of these results are doubtful; see the notes after them.", "structure": {"cell": {"a": 7.684, "c": 4.181}, "sites": [["Sc", "3f", 0.3972, 0, 0], ["Sc", "3g", 0.7637, 0, 0.5], ["Ga", "1a", 0, 0, 0], ["Bi", "2d", "1/3", "2/3", 0.5]], "relaxed_in": "r²SCAN", "starting_structure": "a calculated one from the Alexandria database"}, "values": {"sites": {"Sc1": {"Vzz_1e21_V_per_m2": -2.33, "asymmetry": 0.51, "isotope": "45Sc", "quadrupole_coupling_size_MHz": 12.4, "highest_NQR_line_MHz": 2.59}, "Sc2": {"Vzz_1e21_V_per_m2": 1.65, "asymmetry": 0.33, "isotope": "45Sc", "quadrupole_coupling_size_MHz": 8.75, "highest_NQR_line_MHz": 1.86}, "Ga": {"Vzz_1e21_V_per_m2": -7.25, "asymmetry": 0.0, "isotope": "69Ga", "quadrupole_coupling_size_MHz": 30.0, "highest_NQR_line_MHz": 15.0}, "Bi": {"Vzz_1e21_V_per_m2": 3.17, "asymmetry": 0.0, "Vzz_axis": "along c", "isotope": "209Bi", "quadrupole_coupling_size_MHz": 32.4, "highest_NQR_line_MHz": 5.4}}}, "ground_state": {"method": "r²SCAN", "program": "dft", "energy_above_hull_meV_per_atom": 0, "magnetic_order": "ferromagnetic"}, "notes_on_the_results": {"notes": ["By Löwdin's projections, Bi's p orbital along the axis of Vzz holds 1.37 electrons, and the two across it 1.37 each on average. These counts move charge from anions to cations, so they compare only between sites with like neighbours, and to about 0.03 electron. In our tests an imbalance of under 0.2 electron followed the gradient poorly.", "At Sc1, Sc2 and Ga, a coarser mesh of k-points may change the gradient by up to a quarter, or by 0.04 × 10²¹ V/m² where it is small."]}, "run_times": {"this_property": ["r²SCAN single point with electric field gradients, 2 runs (9 atoms, spin-polarised, 800 eV cutoff): 3.0 min (1,215 k-points) and 3.9 min (2,420 k-points) on 16 vCPUs (AMD EPYC).", "r²SCAN single point (9 atoms, 576 k-points, spin-polarised): 2.7 min on 4 vCPUs (AMD EPYC).", "Together these used 2.0 vCPU-hours."]}}